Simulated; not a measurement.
{"formula": "BaMn2Ge2", "space_group": "I4/mmm", "property": "vacancy", "of": {"defect": "Mn vacancy", "charge": 0}, "method": {"name": "r²SCAN supercell, relaxed in a fixed cell", "program": "dft", "known_error": "In 25 pure metals the vacancy's energy was 0.3 eV from the measured one on average and up to 1.1 eV off; no alloy or metallic compound was checked, and of magnetic compounds only two oxides, whose O vacancies were 0.3 and 0.9 eV too high."}, "notes": ["It is in an antiferromagnetic supercell of 50 atoms that repeats every 10.0 Å.", "In the compound the chemical potential of Mn is at most its element's, and wherever it is lower, the vacancy costs less by as much.", "The remaining notes are on the crystal's structure and ground state.", "r²SCAN can give a metal moments that are too large, or that the real one lacks, and can choose the wrong order.", "r²SCAN's large moments on Mn made several metals' volumes over 5% too large in our tests."], "structure": {"cell": {"a": 4.472, "c": 10.969}, "sites": [["Ba", "2a", 0, 0, 0], ["Mn", "4d", 0, 0.5, 0.25], ["Ge", "4e", 0, 0, 0.3729]], "relaxed_in": "r²SCAN", "starting_structure": "a calculated one from the Materials Project"}, "values": {"formation_energy_with_its_atom_put_in_its_element_eV": 1.6, "the_same_with_no_atom_moved_eV": 1.71, "element_as": "antiferromagnetic δ-Mn (space group Im-3m, lower in r²SCAN than its usual form)", "change_of_net_moment_muB": 4.6}, "ground_state": {"method": "r²SCAN", "program": "dft", "energy_above_hull_meV_per_atom": 0, "magnetic_order": "antiferromagnetic"}, "notes_on_the_results": {"notes": ["Relaxing moves the nearest atoms: 4 Ge by 0.04 Å outwards.", "A learned potential (PET-OMat) gave DFT its first guess, and found no other low minimum by pushing the atoms around this vacancy."]}, "run_times": {"this_property": ["The learned potential PET-OMat, relaxations of a supercell with a vacancy (49 atoms, 1 defect position): 25 s on 16 vCPUs (Intel Xeon).", "r²SCAN relaxation in a fixed cell, 2 runs (18 k-points, spin-polarised, 4 steps): 2.3 min (49 atoms) and 2.5 min (50 atoms) on 16 vCPUs (Intel Xeon).", "r²SCAN single point, 2 runs (5 atoms, spin-polarised): 44 s (180 k-points) and 4.3 min (1,440 k-points) on 4 vCPUs (Intel Xeon).", "r²SCAN single point, 2 runs (49 atoms, spin-polarised): 66 s (18 k-points) and 11 min (144 k-points) on 16 vCPUs (Intel Xeon).", "Together these used 5.0 vCPU-hours.", "Its runs, timed or not, include those on the perfect crystal, but not any shared ones behind its element's energy."]}}